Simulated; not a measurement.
{"formula": "Nd2O3", "space_group": "Ia-3", "property": "Bader charges", "method": {"name": "r²SCAN, with Bader's analysis of the density", "program": "our DFT code", "known_error": "In our tests on ten compounds of lanthanides with 4f in the core, our DFT code's charge on the lanthanide was 0.03 to 0.08 e higher than VASP's, and no other element's differed by more."}, "notes": ["A Bader charge is not an oxidation state: in a salt it's usually smaller, and in an alloy it also counts how the atoms share the space.", "Our own script averages the atoms' charges, and gives any maximum of the density on a bond between two like atoms of a non-metal or metalloid to those atoms.", "The remaining notes are on the crystal's structure and ground state.", "Nd is calculated as trivalent, with its 4f electrons held in the core, so their moment and levels are left out. Its PAW file is pslibrary's, regenerated with an added f projector that was set by agreement with VASP.", "The gap in r²SCAN is usually too narrow, but the 4f levels that are left out, above all Pr's and Tb's, can really lie inside a wide gap, and make the real one narrower still."], "values": {"mean_charges_e": {"Nd": 2.16, "O": -1.44}, "mean_basin_volumes_Å3": {"Nd": 17.8, "O": 16.9}}, "structure": {"cell": {"a": 11.14}, "sites": [["Nd", "8a", 0, 0, 0], ["Nd", "24d", 0.2807, 0, 0.25], ["O", "48e", 0.1004, 0.1406, 0.6286]], "relaxed_in": "r²SCAN", "starting_structure": "a calculated one from the Materials Project"}, "ground_state": {"method": "r²SCAN", "program": "our DFT code", "energy_above_hull_meV_per_atom": 0, "magnetic_order_without_4f_moments": "none"}, "run_times": {"this_property": ["Our DFT code, r²SCAN single point with Bader charges (40 atoms, 4×4×4 k-mesh): 11 s on 16 vCPUs (AMD EPYC)."]}}